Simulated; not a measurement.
{"formula": "MgCuP", "space_group": "Pnma", "property": "point defect", "of": {"defect": "interstitial H"}, "method": {"name": "DD-RSH-CAM supercell at one k-point, with the atoms held where r²SCAN left them after a search in PBEsol, and corrected for its size", "program": "VASP 6.6.1, with our DFT code for the band gap and the permittivities, and pydefect 0.10.1 for the correction", "known_error": "Hydrogen's levels were 0.13 eV from measured ones on average in eight semiconductors."}, "notes": ["Charges from +1 to −1 were calculated, in a supercell of 48 atoms whose images lie 9.6 Å apart. There, at one mean-value k-point, away from Γ, VASP relaxed eleven defect structures with PBEsol, and then, with r²SCAN, the best at each charge that the defect held. A relaxation stops, often at its first step in the second functional, once it is predicted to gain under 4 meV more in the first or 8 meV in the second, and that gain is counted. One that runs out of steps may have up to 50 meV left. The size correction (after Kumagai and Oba) uses a static permittivity of 20 to 23 by axis.", "Only its likeliest places were calculated, so a lower one may have been missed. Only the nearest neighbours are listed, so longer bonds may be left out.", "A shallow level's depth isn't the hybrid's own, since the model takes its mass and permittivity from the study in r²SCAN."], "caution": "The crystal's structure or ground state is in some doubt; see the notes after the results.", "structure": {"cell": {"a": 6.494, "b": 3.824, "c": 7.089}, "sites": [["Mg", "4c", 0.0311, 0.25, 0.1802], ["Cu", "4c", 0.1253, 0.25, 0.5615], ["P", "4c", 0.2537, 0.25, 0.8785]], "relaxed_in": "r²SCAN", "starting_structure": "a calculated one from the Materials Project"}, "values": {"host_band_gap_eV": 0.5, "stable_charges": [1, 0], "transition_levels": [{"charges": "+1/0", "above_valence_band_eV": 0.5, "below_conduction_band_eV": 0.0, "kind": "shallow donor"}]}, "ground_state": {"method": "r²SCAN", "program": "our DFT code", "energy_above_hull_meV_per_atom": 0, "magnetic_order": "none"}, "notes_on_the_results": {"notes": ["VASP then ran DD-RSH-CAM on three of the defect's structures and on the perfect cell, with the atoms held. Those are the states that were stable in r²SCAN or might become so, and the hybrid hasn't tested any other charge. The valence-band top is the perfect cell's highest level, moved by r²SCAN's step from its k-point to the true top, and the gap of 0.5 eV is DD-RSH-CAM's by our DFT code. DD-RSH-CAM's share of exact exchange falls from 100% at short range to 8% at long range, which is the inverse of the crystal's electronic permittivity, and is half way between at 0.4 Å. In our tests DD-RSH-CAM gives Cu₂O its measured gap, but makes those of CuCl, CuBr and CuI 0.5 to 0.8 eV too wide.", "As the Fermi level rises through the gap, the defect's charge goes from +1 to 0. (+1/0) is shallow: no deeper state of its electron was found, and a hydrogen-like model with a calculated band mass of 0.34 free-electron masses binds it by under 0.01 eV. No negative state was found to be stable in the gap (though the crossing (+1/−1) lies only 0.02 eV inside the conduction band).", "Counting from the valence-band top, the study from r²SCAN's energies, in HSE06's gap of 0.5 eV, has (+1/0) shallow, under 0.01 eV from the conduction-band bottom by a hydrogen-like model.", "At a charge of +1, it has 1 P at 1.49 Å.", "In DD-RSH-CAM some of the charge is in a band at a charge of 0, so that state is left out.", "These further numbers aren't settled. A state at a charge of 0 isn't counted, since some of the charge is in a band. If it is counted, then by DD-RSH-CAM's own states, at +1, 0 and −1, (+1/0) lies 0.14 eV inside the conduction band. The energy of so spread an electron depends on the cell. At its one k-point, the perfect crystal's lowest empty level lies 0.43 eV above the conduction-band bottom, and the electron gains up to 0.16 eV by exchange with itself.", "The remaining notes are on the crystal's structure and ground state.", "In r²SCAN, a gap as narrow as this crystal's is often half the real one, or less."]}, "run_times": {"this_property": ["Our DFT code, r²SCAN DFPT permittivity and Born charges with their ground state (12 atoms, 128 k-points, 432-point k-mesh for the density and further k-points of its own for the field's response): 1.7 min on 16 vCPUs (AMD EPYC).", "Our DFT code, RPA@r²SCAN dielectric matrix at one q-point with its ground state (12 atoms, 2 k-points, 734 empty bands, 150 eV screening cutoff): 17 s on 16 vCPUs (AMD EPYC).", "Our DFT code, DD-RSH-CAM single point (12 atoms, 108 k-points): 78 s on 16 vCPUs (AMD EPYC).", "Our DFT code, DD-RSH-CAM's screened stand-in single point with band energies (12 atoms, 108 k-points, bands at 3 k-points): 1.8 min on 16 vCPUs (AMD EPYC).", "Our DFT code, r²SCAN single point (12 atoms, 54 k-points): 8 s on 4 vCPUs (AMD EPYC).", "Our DFT code, HSE06 single point with band energies (12 atoms, 108 k-points, bands at 3 k-points): 89 s on 16 vCPUs (AMD EPYC).", "Our DFT code, r²SCAN single point with band energies (12 atoms, 108 k-points, bands at 4 k-points): 9 s on 4 vCPUs (AMD EPYC).", "Our DFT code, r²SCAN DFPT Γ-point phonons, permittivity and Born charges with their ground state (12 atoms, 128 k-points, 432-point k-mesh for the density and further k-points of its own for the field's response): 1.9 min on 16 vCPUs (AMD EPYC).", "pydefect, finite-size charge corrections, 13 runs: 2 to 3 s each on 4 vCPUs (AMD EPYC), summing to 35 s.", "Its runs, timed or not, include those on the perfect crystal, and the semilocal search for the defect's structures."]}}